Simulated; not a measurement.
{"formula": "BiAsS3", "space_group": "Pnma", "property": "spontaneous polarisation and its reversal", "method": {"name": "the symmetry of the structure as r²SCAN+rVV10 relaxed it, within 0.03 Å", "program": "dft", "known_error": "A shallow polar well can be lost in this method, as that of SbSI, a real ferroelectric, was in our tests."}, "notes": ["The values leave out spin–orbit coupling.", "The remaining notes are on the crystal's structure and ground state.", "The ground state's two gaps alone don't show whether spin–orbit coupling has inverted the bands.", "Without spin–orbit coupling, the gap in r²SCAN+rVV10 of a compound of Pb, Bi or Po can be far wider than the real one, as it is in PbTe and Bi₂Te₃.", "With spin–orbit coupling a gap in r²SCAN+rVV10 is usually too narrow, unless the bands are inverted, so it needn't be nearer the real one than the gap without."], "structure": {"cell": {"a": 7.889, "b": 9.791, "c": 6.417}, "sites": [["Bi", "4a", 0, 0, 0], ["As", "4c", 0.0192, 0.25, 0.483], ["S", "4c", 0.1103, 0.25, 0.8186], ["S", "8d", 0.1764, 0.0733, 0.3614]], "relaxed_in": "r²SCAN+rVV10", "starting_structure": "a calculated one from the Alexandria database"}, "values": {"spontaneous_polarisation_μC_per_cm2": 0}, "ground_state": {"method": "r²SCAN+rVV10", "program": "dft", "energy_above_hull_meV_per_atom": 45, "magnetic_order": "none"}, "notes_on_the_results": {"notes": ["The polar starting structure relaxes into one that isn't polar, and so has nothing to reverse.", "The remaining notes are on the crystal's structure and ground state.", "The crystal's relaxation began in space group Pna2_1 with 20 atoms in the primitive cell, and ended within 0.03 Å of the higher symmetry of space group Pnma."]}}